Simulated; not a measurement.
{"formula": "Ba2SrAs4", "space_group": "Fdd2", "property": "point defect", "of": {"defect": "interstitial H"}, "method": {"name": "DD-RSH-CAM supercell at one k-point, with the atoms held where r²SCAN+rVV10 left them after a search in PBEsol, and corrected for its size", "program": "VASP 6.6.1, with our DFT code for the band gap and the permittivities, and pydefect 0.10.1 for the correction", "known_error": "Hydrogen's levels were 0.13 eV from measured ones on average in eight semiconductors."}, "notes": ["Charges from +1 to −1 were calculated, in a supercell of 56 atoms whose images lie 12.2 Å apart. There, at one mean-value k-point, away from Γ, VASP relaxed twelve defect structures with PBEsol, and then, with r²SCAN+rVV10, the best at each charge that the defect held. A relaxation stops, often at its first step in the second functional, once it is predicted to gain under 4 meV more in the first or 8 meV in the second, and that gain is counted. One that runs out of steps may have up to 50 meV left. The size correction (after Kumagai and Oba) uses a static permittivity of 13.5 to 18.7 by axis.", "VASP then ran DD-RSH-CAM on four of the defect's structures and on the perfect cell, with the atoms held. Those are the states that were stable in r²SCAN or might become so, and the hybrid hasn't tested any other charge. The valence-band top is the perfect cell's highest level, moved by r²SCAN's step from its k-point to the true top, and the gap of 1.3 eV is DD-RSH-CAM's by our DFT code. DD-RSH-CAM's share of exact exchange falls from 100% at short range to 11% at long range, which is the inverse of the crystal's electronic permittivity, and is half way between at 0.4 Å.", "Only its likeliest places were calculated, so a lower one may have been missed. Only the nearest neighbours are listed, so longer bonds may be left out."], "caution": "The crystal's structure or ground state is in some doubt; see the notes after the results.", "structure": {"cell": {"a": 15.409, "b": 18.753, "c": 6.078}, "sites": [["Ba", "16b", -0.0008, 0.168, 0], ["Sr", "8a", 0, 0, 0.5172], ["As", "16b", 0.0819, 0, 0.0145], ["As", "16b", 0.0943, 0.3287, 0.9967]], "relaxed_in": "r²SCAN+rVV10", "starting_structure": "a calculated one, made by putting other elements into a structure from the Materials Project or the Crystallography Open Database and relaxing it with the learned potential PET-OMat"}, "values": {"host_band_gap_eV": 1.26, "stable_charges": [1, -1], "transition_levels": [{"charges": "+1/-1", "above_valence_band_eV": 0.82, "below_conduction_band_eV": 0.43}]}, "ground_state": {"method": "r²SCAN+rVV10", "program": "our DFT code", "energy_above_hull_meV_per_atom": 7, "magnetic_order": "none"}, "notes_on_the_results": {"notes": ["As the Fermi level rises through the gap, the defect's charge goes from +1 to −1. (+1/−1) lies 0.82 eV above the valence-band top and 0.43 eV below the conduction-band bottom. It takes more than one electron at once (negative U), and there the charge 0 lies 0.12 eV higher.", "Counting from the valence-band top, the study from r²SCAN+rVV10's energies, in HSE06's gap of 1.2 eV, has (+1/−1) at 0.74 eV. That puts (+1/−1) 0.44 eV below HSE06's conduction-band bottom.", "At a charge of +1, it has 1 As at 1.54 Å. At a charge of −1, it has 1 As at 1.57 Å.", "The remaining notes are on the crystal's structure and ground state.", "At its size, the gap in r²SCAN+rVV10 is typically 20 to 40% too narrow, by our tests, and can be under half the real one."]}, "run_times": {"this_property": ["Our DFT code, r²SCAN DFPT permittivity and Born charges with their ground state (14 atoms, 96 k-points, further k-points of its own for the field's response): 2.0 min on 16 vCPUs (Intel Xeon).", "Our DFT code, RPA@r²SCAN dielectric matrix at one q-point with its ground state (14 atoms, 3 k-points, 1,832 empty bands, 150 eV screening cutoff): 91 s on 16 vCPUs (AMD EPYC).", "Our DFT code, DD-RSH-CAM single point (14 atoms, 45 k-points): 4.1 min on 16 vCPUs (Intel Xeon).", "Our DFT code, DD-RSH-CAM's screened stand-in single point with band energies (14 atoms, 45 k-points, bands at 2 k-points): 4.4 min on 16 vCPUs (Intel Xeon).", "Our DFT code, r²SCAN single point, 2 runs (14 atoms): 17 s (24 k-points) and 42 s (96 k-points) on 4 vCPUs (AMD EPYC).", "Our DFT code, r²SCAN single point with band energies (14 atoms, 48 k-points, bands at 88 k-points): 30 s on 16 vCPUs (AMD EPYC).", "Our DFT code, r²SCAN single point with band energies (14 atoms, 48 k-points, bands at 4 k-points): 28 s on 4 vCPUs (AMD EPYC).", "Our DFT code, HSE06 single point with band energies (14 atoms, 45 k-points, bands at 2 k-points): 4.7 min on 16 vCPUs (AMD EPYC).", "Our DFT code, r²SCAN single point with band energies (14 atoms, 75 k-points, bands at 4 k-points): 45 s on 4 vCPUs (Intel Xeon).", "Our DFT code, r²SCAN DFPT Γ-point phonons, permittivity and Born charges with their ground state (14 atoms, 48 k-points, further k-points of its own for the field's response): 2.4 min on 16 vCPUs (AMD EPYC).", "pydefect, finite-size charge corrections, 17 runs: 2 to 3 s each on 4 vCPUs, summing to 44 s.", "Its runs, timed or not, include those on the perfect crystal, and the semilocal search for the defect's structures."]}}